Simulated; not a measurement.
{"formula": "Ba2YbAg5S6", "space_group": "C2/m", "property": "electric field gradients and quadrupole couplings", "method": {"name": "r²SCAN", "program": "dft", "known_error": "In our tests on 74 crystals, none a known magnet or with a U, 83 quadrupole couplings lay typically 10% from the measured ones, but small ones can be far off, and in four salts with nearly degenerate d orbitals Fe's Mössbauer splittings were mostly 1.6 to 3 times too large."}, "notes": ["The gradients are for atoms at rest. Vzz is the tensor's principal value of largest size. A coupling is the size of eQVzz/h, for the isotope's tabulated quadrupole moment Q (Stone, IAEA, INDC(NDS)-0833, 2021). A site's number counts its element's sites in the structure's order.", "Spin–orbit coupling is left out, which can move the gradients at and beside Yb. In our tests it moved some heavy elements' by next to nothing, and Bi's in Bi₂Se₃ by over half.", "The gradients are those of the magnetic state, whose order, uneven filling of the orbitals or slight distortion can give a site a gradient or an asymmetry that the structure's symmetry forbids. Where it makes a site's atoms differ, the largest is given. An NQR line leaves out the hyperfine field of that order, which would split it.", "The remaining notes are on the crystal's structure and ground state.", "r²SCAN binds trivalent Yb too weakly, by about 0.6 eV for each Yb atom beyond its usual error, and divalent YbCl₂ by 0.4, in our tests against measurement. It also puts Yb's filled 4f levels too high, which narrows the gap of a compound of divalent Yb or closes it.", "r²SCAN can give a metal moments that are too large, or that the real one lacks, and can choose the wrong order."], "caution": "Some of these results are doubtful; see the notes after them.", "values": {"sites": {"Ag1": {"Vzz_1e21_V_per_m2": -15.2, "asymmetry": 0.26}, "Ag2": {"Vzz_1e21_V_per_m2": 1.34, "asymmetry": 0.08}, "Ag3": {"Vzz_1e21_V_per_m2": 8.47, "asymmetry": 0.38}, "Ba": {"Vzz_1e21_V_per_m2": 1.54, "asymmetry": 0.77, "isotope": "137Ba", "quadrupole_coupling_size_MHz": 8.81, "highest_NQR_line_MHz": 4.82}, "Yb": {"Vzz_1e21_V_per_m2": null}, "S1": {"Vzz_1e21_V_per_m2": 2.87, "asymmetry": 0.51, "Vzz_axis": "towards a neighbouring Ag", "isotope": "33S", "quadrupole_coupling_size_MHz": 4.82, "highest_NQR_line_MHz": 2.51}, "S2": {"Vzz_1e21_V_per_m2": 3.87, "asymmetry": 0.12, "Vzz_axis": "at 19° to its shortest bond (to Ag)", "isotope": "33S", "quadrupole_coupling_size_MHz": 6.49, "highest_NQR_line_MHz": 3.25}, "S3": {"Vzz_1e21_V_per_m2": -2.55, "asymmetry": 0.06, "Vzz_axis": "at 54° to its shortest bond (to Ag)", "isotope": "33S", "quadrupole_coupling_size_MHz": 4.28, "highest_NQR_line_MHz": 2.14}}}, "structure": {"cell": {"a": 13.972, "b": 4.166, "c": 11.172, "beta": 94.76}, "sites": [["Ag", "2a", 0, 0, 0], ["Ag", "4i", 0.0187, 0, 0.2529], ["Ag", "4i", 0.355, 0, 0.0422], ["Ba", "4i", 0.2538, 0, 0.6999], ["Yb", "2d", 0, 0.5, 0.5], ["S", "4i", 0.1247, 0, 0.4524], ["S", "4i", 0.1585, 0, 0.1003], ["S", "4i", 0.4133, 0, 0.2657]], "relaxed_in": "r²SCAN", "starting_structure": "a guess, made by putting other elements into another crystal's structure, and relaxing or resizing it with learned potentials"}, "ground_state": {"method": "r²SCAN", "program": "dft", "energy_above_hull_meV_per_atom": 0, "magnetic_order": "ferromagnetic", "kind_of_order_is_decided_in_this_method": false}, "notes_on_the_results": {"notes": ["In 10²¹ V/m², Vzz comes out as +6.63 (asymmetry 0.47) at Yb. That isn't given as a value, since the f shell may be partly filled, and this calculation can't be relied on for which of its orbitals are filled.", "By Löwdin's projections, S1's p orbital along the axis of Vzz holds 1.58 electrons, and the two across it 1.62 each on average; S2's p orbital along the axis of Vzz holds 1.59 electrons, and the two across it 1.66 each on average; S3's p orbital along the axis of Vzz holds 1.65 electrons, and the two across it 1.61 each on average. These counts move charge from anions to cations, so they compare only between sites with like neighbours, and to about 0.03 electron. In our tests an imbalance of under 0.2 electron followed the gradient poorly.", "At Ag1, Ag2, Ag3 and Ba, a coarser mesh of k-points may change the gradient by up to a quarter, or by 0.04 × 10²¹ V/m² where it is small.", "The remaining notes are on the crystal's structure and ground state.", "The magnetic order is undecided, since the lowest states are too close to rank with confidence.", "The ground state's Fermi level lies about 0.2 eV below a gap of about 1.8 eV, with 1 hole between them for every 14 atoms.", "With an open 4f shell on Yb, the crystal may really have a gap: in our tests r²SCAN left none in NaYbS₂, to which HSE06 gave 2.2 eV."]}, "run_times": {"this_property": ["r²SCAN single point with electric field gradients, 2 runs (14 atoms, spin-polarised): 86 s (288 k-points) and 4.0 min (600 k-points) on 16 vCPUs.", "r²SCAN single point (14 atoms, 320 k-points, spin-polarised): 3.2 min on 16 vCPUs (Intel Xeon).", "Together these used 2.3 vCPU-hours."]}}